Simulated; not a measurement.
{"series": "The residual resistivity of silicides with Ir on sites of the other element, about 3 for each 100 of all the crystal's sites", "what_changes": "the host", "about": "These values are gathered from the members' own records, and the series may have further members that aren't given here. A pair of members is compared in the methods that have both. The methods disagree on it if two put it in opposite orders, each by more than any stated margin, and it's otherwise too close to tell if one is within that margin. Signs are counted likewise. A percentage is null where the mean size is within the margin. Agreement between methods doesn't show that they're right.", "quantities": [{"quantity": "the residual resistivity, in µΩ·cm", "methods_and_checks": ["The Kubo–Greenwood formula on plane-wave DFT in VASP, with our own extrapolation from an added scattering rate η to none, in three random supercells of about 200 sites, with their atoms at rest after relaxations by a learned potential and then PBEsol. The cells' scatter leaves a value unsure by several per cent or more, in all the methods alike, so close members' order is unsure. We didn't calculate whether a crystal would hold so much disorder. We compared about 680 of our results with about 3 defects for each 100 sites, in PBEsol, with the dilute limit by another method and program, which they needn't match exactly. In hosts with ample carriers, about 530 defects with no spin gave a median of 0.99 times that limit, with four fifths between 0.78 and 1.22 times, and all between 0.3 and 2.5. Another 70 weak scatterers, whose limit is under 5 µΩ·cm, gave 0.8 to 2.3 times, and 34 that were run with spin 0.2 to 1.9. In semimetals and other hosts with few carriers, 46 gave 0.1 to 3.3 times. That leaves out the cases that we call unresolved and ten whose guests lay in another place, and no larger amount was compared. The functionals share these errors, so their spread is no bound on them. This method narrowly passed its lab check on crystals. r²SCAN (or PBEsol, for three with moments) was off by a factor of 1.32 on average, where our limit for passing is 1.35, against the measured residual resistivities of 21 crystals with 2 to 26% of vacancies or solutes. It gave 0.6 to 1.3 times the measured value, but 3.5 times for one nitride whose perfect crystal is unstable. It put in the right order all ten pairs that differ only in amount, and whose measured values differ by over 20%. None had interstitials or exchanged atoms, and none was of NiAl, TiN, Ru, Mo, Rh or Ir."], "members": [{"member": "CoSi2 (fluorite), with 2.9 for each 100 of all its sites, which is 9% of its Co sites", "note": "In r²SCAN, PBEsol and LDA a higher range of η moves the value by over 20%.", "r²SCAN": 7.3, "PBEsol": 7.0, "LDA": 6.9}, {"member": "NiSi (MnP type), with 3.1 for each 100 of all its sites, which is 6% of its Ni sites", "note": "In r²SCAN, PBEsol and LDA the cells differ so much that the value is over 15% unsure.", "r²SCAN": 16.6, "PBEsol": 16.4, "LDA": 16.4}, {"member": "TiSi2 (C54), with 2.9 for each 100 of all its sites, which is 9% of its Ti sites", "r²SCAN": 111.0, "PBEsol": 111.0, "LDA": 111.0}], "agreement": {"margin": 2.0, "all methods": {"on_each_member's_sign": {"agree": 3, "disagree": 0}, "on_each_pair's_order": {"agree": 3, "disagree": 0}}, "PBEsol against r²SCAN": {"on_each_member's_sign": {"agree": 3, "disagree": 0}, "on_each_pair's_order": {"agree": 3, "disagree": 0}, "mean_difference": -0.167, "mean_absolute_difference_as_percent_of_the_mean_size": 0.4, "mean_absolute_difference_in_changes_between_members_as_percent_of_their_mean_size": 0.3}, "LDA against r²SCAN": {"on_each_member's_sign": {"agree": 3, "disagree": 0}, "on_each_pair's_order": {"agree": 3, "disagree": 0}, "mean_difference": -0.2, "mean_absolute_difference_as_percent_of_the_mean_size": 0.4, "mean_absolute_difference_in_changes_between_members_as_percent_of_their_mean_size": 0.4}}}]}